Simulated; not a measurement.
{"material": "amorphous La₅₇Hf₂₂Zr₁₆Si₅ oxynitride with 16% N", "family": "amorphous high-κ oxides", "design": {"base": "La", "second": "Si", "second_percent": 5, "third": "Hf", "third_percent": 22, "fourth": "Zr", "fourth_percent": 16, "nitrogen": 16}, "nominal_atomic_percent": {"Hf": 8.5, "La": 22.03, "N": 9.82, "O": 51.54, "Si": 1.93, "Zr": 6.18}, "method": "The learned potential PET-MAD-S 1.6 cooled 6 melts of about 100 atoms (starting temperature 3800 to 4500 K) at 83 to 99 K/ps, with its pressure corrected to DFT's, to 45% of their starting temperature, and then to 300 K in a few ps. r²SCAN+rVV10 then relaxed each glass's atoms and volume at 0 K. Springs kept the hot anions from pairing. So fast a quench leaves more disorder than a real glass has, and the composition may really crystallise or unmix. VASP then calculated the cells in r²SCAN+rVV10 at one k-point, without spin. A cell counts as relaxed if no force is over 0.15 eV/Å. A learned potential proposes how the ions follow a strain or a field, and directions in which it slides are pinned. That can leave one cell's modulus a fifth too high. The moduli are Voigt's averages, an upper bound. Neighbours are counted within 1.32 times the cation's usual distance to its three nearest anions, and their means are over the cations. The mean bond length averages each kind of bond's median. The formation energy is from the elements' crystals and molecules, whose runs had their own cutoff and k-meshes, with no correction. The electrons' responses are plain r²SCAN's. The spectrum is of independent electrons on a finer mesh, with the empty bands raised by HSE06's shift. Tauc's line is fitted where α is 30,000 to 200,000 per cm, and no gap is given where it ends well below the cells' lowest transitions. The index is at 633 nm, from ε∞ in a finite field, with that spectrum's dispersion.", "check_against_measurements": {"summary": "Against measurements on dense films and bulk glasses of oxides and oxynitrides, this method's mean error, and its root-mean-square error in a change, were: density 1% low and 5% (45 cases); Young's modulus 18% low and 21% (29 cases); index 1% high and 3% (34 cases); dielectric constant κ 3% low and 37% (76 cases); Tauc gap 13% low and 23% (31 cases, and 1 with no value). Over amorphous materials of all sorts, they were 1% high and 2% for 50 bond lengths, and 1% high and 13% for 53 coordination numbers. No formation energy or thermal conductivity was compared.", "properties": {"density": {"bar": "met", "least_change_taken_as_resolved": "12%"}, "Young's modulus": {"bar": "missed, with an error in a change of 21% (23% among films), against a bar of 11% and 64% for predicting no change", "least_change_taken_as_resolved": "26%"}, "refractive index": {"bar": "missed, with an error in a change of 4.1% among films, against a bar of 3.5% and 19% for predicting no change", "least_change_taken_as_resolved": "7%"}, "dielectric constant κ": {"bar": "missed, with an error in a change of 37% (45% among films), against a bar of 15% and 90% for predicting no change", "least_change_taken_as_resolved": "57%"}, "Tauc gap": {"bar": "missed, with an error in a change of 23%, against a bar of 9% and 39% for predicting no change", "least_change_taken_as_resolved": "26%"}, "mean bond length": {"bar": "missed, with an error in a change of 2.7% among films, against a bar of 2% and 22% for predicting no change", "least_change_taken_as_resolved": "4%"}, "mean coordination number": {"bar": "missed, with an error in a change of 13% (15% among films), against a bar of 10% and 69% for predicting no change", "least_change_taken_as_resolved": "17%"}}}, "known_limit": "In the comparison with measurements, five of nine films with much La or Zr had a calculated κ of 1.6 to 1.8 times the measured one, though two of LaLuO₃ had a third too little. So a rise in κ that comes from adding either may not be real.", "density_g_per_cm3": {"mean": 6.575, "standard_error": 0.041, "cells": 6}, "youngs_modulus_gpa": {"mean": 98.489, "standard_error": 2.968, "cells": 6}, "refractive_index": {"mean": 2.157, "standard_error": 0.009, "cells": 4}, "static_dielectric_constant": {"mean": 23.545, "standard_error": 0.358, "cells": 4}, "tauc_gap_ev": {"mean": 3.765, "standard_error": 0.165, "cells": 4}, "mean_coordination": {"mean": 6.104, "standard_error": 0.048, "cells": 6}, "mean_bond_length_angstrom": {"mean": 2.327, "standard_error": 0.003, "cells": 6}, "formation_energy_ev_per_atom": {"mean": -3.325, "standard_error": 0.008, "cells": 6}, "reuss_lower_bound_on_youngs_modulus_gpa": 89.391, "neighbours": {"Hf": {"N": {"number": 1.176, "median_distance_angstrom": 2.061}, "O": {"number": 4.333, "median_distance_angstrom": 2.089}}, "La": {"N": {"number": 0.977, "median_distance_angstrom": 2.524}, "O": {"number": 5.679, "median_distance_angstrom": 2.49}}, "N": {"Hf": {"number": 1.017, "median_distance_angstrom": 2.061}, "La": {"number": 2.169, "median_distance_angstrom": 2.524}, "Si": {"number": 0.203, "median_distance_angstrom": 1.711}, "Zr": {"number": 0.746, "median_distance_angstrom": 2.097}}, "O": {"Hf": {"number": 0.718, "median_distance_angstrom": 2.089}, "La": {"number": 2.416, "median_distance_angstrom": 2.49}, "Si": {"number": 0.117, "median_distance_angstrom": 1.651}, "Zr": {"number": 0.536, "median_distance_angstrom": 2.111}}, "Si": {"N": {"number": 1.0, "median_distance_angstrom": 1.711}, "O": {"number": 3.0, "median_distance_angstrom": 1.651}}, "Zr": {"N": {"number": 1.189, "median_distance_angstrom": 2.097}, "O": {"number": 4.459, "median_distance_angstrom": 2.111}}}, "spectrum": {"note": "Near and below the gap it includes the defect states that so fast a quench leaves.", "photon_energy_ev": [2.8, 3.3, 3.8, 4.3, 4.8, 5.3, 5.8, 6.3, 6.8], "epsilon_2": [0.0, 0.0, 0.019, 0.3, 1.006, 1.826, 2.539, 3.513, 4.497]}, "notes_on_the_results": {"remarks": ["HSE06's highest filled and lowest empty levels at Γ, which may be a defect's, lie 3.58, 4.20, 3.76, 3.89 eV apart in the cells. It puts the six levels on each side of the gap 0.90 eV further apart, on average, than r²SCAN does.", "Tauc's line is fitted to the cells' mean r²SCAN spectrum of independent electrons, raised by that much, where α is 30,000 to 200,000 cm⁻¹. α first reaches 10,000 cm⁻¹ at 4.15 eV and 100,000 cm⁻¹ at 4.85 eV.", "The cells' own indices are 2.182, 2.148, 2.144, 2.153, and those cells' mean density is 6.534 g/cm³."]}, "run_times": ["melt and quench on the learned potential PET-MAD-S 1.6 (with VASP's single points, to correct its pressure), 6 runs (96 to 101 atoms): 6,583 to 8,372 s each on 4 vCPUs (AMD EPYC).", "r²SCAN+rVV10 relaxation in VASP, 6 runs (96 to 101 atoms): 596 to 3,180 s each on 16 vCPUs (AMD EPYC, Intel Xeon).", "r²SCAN response to a field in VASP, 4 runs (98 to 101 atoms): 2,657 to 7,545 s each on 16 vCPUs (AMD EPYC, Intel Xeon).", "r²SCAN response to a field in VASP (again, by damped steps, as the Born charges had missed their sum rule) (101 atoms): 7,464 s on 16 vCPUs (AMD EPYC).", "r²SCAN+rVV10 force constants in VASP, 4 runs (98 to 101 atoms): 1,227 to 3,517 s each on 16 vCPUs (AMD EPYC, Intel Xeon).", "r²SCAN+rVV10 elastic constants in VASP, 6 runs (96 to 101 atoms): 1,366 to 4,557 s each on 16 vCPUs (AMD EPYC, Intel Xeon).", "HSE06 levels in VASP, 4 runs (98 to 101 atoms): 406 to 693 s each on 16 vCPUs (AMD EPYC, Intel Xeon).", "r²SCAN optical spectrum in VASP, 4 runs (98 to 101 atoms): 1,488 to 2,126 s each on 16 vCPUs (AMD EPYC, Intel Xeon)."]}